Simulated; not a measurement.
{"formula": "Tl2TeI8", "space_group": "C2/m", "property": "Bader charges", "method": {"name": "r²SCAN+rVV10, with Bader's analysis of the density", "program": "our DFT code", "known_error": "In our tests on over 100 crystals, our DFT code's and VASP's mean charges of an element differed by 0.01 e in the median, and by about 0.3 e at most, in perchlorates, where our DFT code's match a calculation with all the electrons."}, "notes": ["Sites are numbered by element in the order of the structure's list, and are given only where an element's atoms differ by 0.05 e or more.", "A Bader charge is not an oxidation state: in a salt it's usually smaller, and in an alloy it also counts how the atoms share the space.", "Our own script averages the atoms' charges, and gives any maximum of the density on a bond between two like atoms of a non-metal or metalloid to those atoms.", "The values leave out spin–orbit coupling.", "The remaining notes are on the crystal's structure and ground state.", "Without spin–orbit coupling, the gap in r²SCAN+rVV10 of a halide of Tl or Pb is typically about 10% too narrow.", "With spin–orbit coupling a gap in r²SCAN+rVV10 is usually too narrow, so it needn't be nearer the real one than the gap without."], "structure": {"cell": {"a": 12.602, "b": 10.356, "c": 7.309, "beta": 95.25}, "sites": [["Tl", "4i", 0.3233, 0, 1.0062], ["Te", "2a", 0, 0, 0], ["I", "4i", 0.1666, 0, 0.3162], ["I", "4i", 0.4379, 0, 0.6534], ["I", "8j", 0.1219, 0.1937, 0.8082]], "relaxed_in": "r²SCAN+rVV10", "starting_structure": "a calculated one from the Alexandria database"}, "values": {"mean_charges_e": {"Tl": 0.62, "Te": 0.91, "I": -0.27}, "charges_of_unlike_sites_e": {"I1": -0.26, "I2": -0.13, "I3": -0.34}, "mean_basin_volumes_Å3": {"Tl": 29.6, "Te": 23.3, "I": 48.2}}, "ground_state": {"method": "r²SCAN+rVV10", "program": "our DFT code", "energy_above_hull_meV_per_atom": 84, "magnetic_order": "none"}, "run_times": {"this_property": ["Our DFT code, r²SCAN+rVV10 single point with Bader charges (11 atoms, 80 k-points): 23 s on 16 vCPUs (Intel Xeon)."]}}